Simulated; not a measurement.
{"material": "amorphous Nb₀.₉Hf₀.₁O₂.₄₅ on monolayer MoS₂", "family": "amorphous insulators on monolayer channels", "design": {"channel": "MoS2", "host": "Nb", "guest": "Hf", "share": 0.1, "nitrogen": 0}, "what": "one periodic stack of amorphous Nb₀.₉Hf₀.₁O₂.₄₅ and monolayer MoS₂, with two interfaces", "formula": "Hf3Mo12Nb28H8O80S24", "method": "A stack is periodic, with one perfect trigonal prismatic sheet of 12 formula units between the two faces of a film of the insulator. The film was melted and quenched alone by the learned potential PET-MAD, with every mass set to 25 u, and four hydrogens on each face, which extra anions balance (two H₂O in an oxide). Restraints kept it within 21 Å, the anions apart, and each hydrogen on an anion near its face. That potential, with D3's dispersion, laid the sheet on the film and set the stack's height. Then r²SCAN+rVV10 relaxed its atoms for up to about eight steps at Γ, and r²SCAN at one other k-point lined up the sheet and the film's middle by the potentials at their atoms. The insulator's edges are medians over 6 cells of the glass alone, which PET-MAD quenched and r²SCAN relaxed. They are from PBE0 with 1/ε∞ of exact exchange, in one snapshot of PET-MAD's zero-point and 300 K vibrations. The sheet is cut from the 2H crystal, as r²SCAN+rVV10 relaxes that. Its edges are the free sheet's in HSE06, each moved as spin–orbit coupling moves r²SCAN's. The code is our DFT code, but for the crystal, the spin–orbit shifts and the glass's ε∞, which are VASP's.", "check_against_measurements": {"summary": "This method failed its check, against 20 barriers for holes by photoemission on MoS₂ and WS₂ of one or more layers. A change of insulator was 1.31 eV off (root mean square), where 0.5 was allowed and predicting no change gives 1.28. The values were 1.0 eV off, and the worst, one each of TiO₂ and ZnO, 2.5 eV. Three changes of channel on silica were 0.95 eV off, against 0.57. Six conduction edges by internal photoemission were from 0.4 eV too low to 1.4 eV too high. These figures are from before hydrogen was tethered to the anions in the melt. The channel's gap, which the barrier for electrons subtracts, is unchecked, as are the density, the permittivity and the bonds.", "properties": {}}, "caveats": ["The barriers rest on the dipoles of the film's faces, which the potential and the assumed amount of hydrogen set, and the standard errors leave that out. The potential feels no long-range field, and nothing keeps a film unpolarised. So a stack's barriers are for the film's middle, between faces whose own can differ by 2 eV. An insulator that is grown on a sheet may meet it quite differently, and its screening of the sheet's gap isn't included.", "A stack has a gap if r²SCAN gives it over 0.3 eV at its one k-point. The others are averaged in, and the mean is unsound if they are the majority.", "By our own rule, a cell is partly crystallised if its cations' strongest Bragg peak is over half a perfect crystal's. Glassy ones have 0.15 to 0.4 of it, and some lie between.", "The hybrid's gaps of these glasses can miss those of real films by about 2 eV either way. Silica's is 9.9 eV against a measured 8.9 (Afanas'ev and Stesmans, 2000).", "The quick quench leaves defects in some films, such as molecules of water, or silicon with under four anions."], "this_stack": {"electron_barrier_ev": 0.151, "hole_barrier_ev": 3.116, "r2scan_gap_at_one_k_point_ev": 1.474}, "mean_of_all_stacks": {"electron_barrier_ev": 0.423, "hole_barrier_ev": 2.842, "percent_with_a_gap": 100.0}, "partly_crystallised": false, "strongest_bragg_peak_of_the_cations": 0.264, "closest_pair_across_without_hydrogen": {"atoms": "S–O", "angstrom": 2.85}, "hydrogens_on_no_anion": 0, "oxygens_with_two_or_more_hydrogens": 2, "quench_ps": 14.1, "structure_from_learned_potential": {"lattice_angstrom": [[11.0, 0.0, 0.0], [-5.5, 9.526, 0.0], [0.0, 0.0, 25.684]], "sites_fractional": [["Mo", 0.1812, 0.6782, 0.0603], ["S", 0.8472, 0.3443, 0.0005], ["S", 0.8469, 0.3447, 0.1214], ["Mo", 0.3477, 0.011, 0.0608], ["S", 0.0144, 0.6778, 0.9999], ["S", 0.0157, 0.6788, 0.1207], ["Mo", 0.181, 0.1779, 0.0613], ["S", 0.8471, 0.8449, 0.9999], ["S", 0.8479, 0.8472, 0.12], ["Mo", 0.3472, 0.511, 0.0617], ["S", 0.0149, 0.1787, 0.0006], ["S", 0.0132, 0.1776, 0.1216], ["Mo", 0.5137, 0.8449, 0.0606], ["S", 0.1813, 0.5104, 0.0005], ["S", 0.1799, 0.5122, 0.1215], ["Mo", 0.5148, 0.3439, 0.0615], ["S", 0.1821, 0.0127, 0.0003], ["S", 0.1806, 0.0103, 0.1214], ["Mo", 0.6806, 0.6778, 0.0608], ["S", 0.3498, 0.3457, 0.0022], ["S", 0.3476, 0.3444, 0.1223], ["Mo", 0.8468, 0.0124, 0.0602], ["S", 0.5127, 0.6764, 0.0008], ["S", 0.5149, 0.6792, 0.1216], ["Mo", 0.6802, 0.1775, 0.0609], ["S", 0.3477, 0.8452, 0.0001], ["S", 0.3469, 0.8445, 0.1211], ["Mo", 0.8479, 0.5115, 0.0608], ["S", 0.514, 0.1778, 0.0005], ["S", 0.514, 0.1767, 0.1216], ["Mo", 0.0147, 0.8448, 0.0603], ["S", 0.6805, 0.5107, 0.0005], ["S", 0.6809, 0.5114, 0.1212], ["Mo", 0.0138, 0.3443, 0.061], ["S", 0.6799, 0.0121, 0.9999], ["S", 0.6806, 0.0115, 0.1212], ["Nb", 0.4666, 0.0855, 0.7968], ["Nb", 0.9242, 0.9736, 0.5112], ["O", 0.284, 0.2159, 0.411], ["Nb", 0.4983, 0.5255, 0.6709], ["O", 0.15, 0.3067, 0.3365], ["Nb", 0.8387, 0.8914, 0.3732], ["O", 0.0404, 0.8126, 0.7779], ["O", 0.8336, 0.4184, 0.7454], ["O", 0.5371, 0.8377, 0.5774], ["Nb", 0.3906, 0.8681, 0.622], ["O", 0.2082, 0.2742, 0.9092], ["O", 0.8479, 0.8887, 0.8236], ["O", 0.9939, 0.1391, 0.4597], ["O", 0.4931, 0.3964, 0.8798], ["O", 0.1697, 0.4259, 0.4375], ["O", 0.4221, 0.9351, 0.3868], ["O", 0.0755, 0.3689, 0.5516], ["O", 0.315, 0.8924, 0.7676], ["Nb", 0.1064, 0.4913, 0.6113], ["O", 0.6102, 0.4267, 0.5003], ["O", 0.9664, 0.692, 0.6877], ["O", 0.0164, 0.7599, 0.3832], ["O", 0.0203, 0.5658, 0.4418], ["O", 0.9689, 0.4046, 0.3554], ["O", 0.0293, 0.039, 0.3699], ["O", 0.0581, 0.8858, 0.5197], ["O", 0.0198, 0.3346, 0.7722], ["O", 0.4449, 0.5602, 0.6048], ["O", 0.6618, 0.5355, 0.7028], ["O", 0.6029, 0.5741, 0.2823], ["O", 0.7181, 0.2701, 0.5524], ["O", 0.2605, 0.8889, 0.6688], ["Nb", 0.1427, 0.7747, 0.7223], ["O", 0.7562, 0.0446, 0.6302], ["O", 0.8191, 0.0665, 0.531], ["O", 0.8652, 0.8457, 0.301], ["O", 0.8139, 0.1208, 0.8358], ["O", 0.6174, 0.8225, 0.8911], ["O", 0.9533, 0.4882, 0.6378], ["O", 0.6293, 0.831, 0.7633], ["O", 0.2312, 0.827, 0.4508], ["O", 0.3685, 0.5659, 0.3485], ["O", 0.1413, 0.4094, 0.6669], ["O", 0.8837, 0.5746, 0.3029], ["Hf", 0.2204, 0.4469, 0.7442], ["O", 0.2247, 0.0788, 0.6223], ["O", 0.2712, 0.6695, 0.6173], ["O", 0.592, 0.6597, 0.5007], ["O", 0.2815, 0.3635, 0.8019], ["O", 0.0771, 0.6174, 0.5478], ["O", 0.3321, 0.3605, 0.7053], ["O", 0.8075, 0.8429, 0.5625], ["Nb", 0.6775, 0.0885, 0.5629], ["Nb", 0.4341, 0.2869, 0.4693], ["Nb", 0.9258, 0.5492, 0.375], ["O", 0.0994, 0.0881, 0.8335], ["O", 0.6759, 0.5555, 0.59], ["Nb", 0.2339, 0.0366, 0.5537], ["Nb", 0.2138, 0.156, 0.3467], ["O", 0.4666, 0.3411, 0.6355], ["O", 0.2864, 0.9007, 0.5636], ["O", 0.8483, 0.6932, 0.2059], ["O", 0.1664, 0.0775, 0.7347], ["O", 0.6538, 0.7511, 0.6549], ["O", 0.2393, 0.9933, 0.3355], ["Nb", 0.8015, 0.6697, 0.271], ["O", 0.6516, 0.2269, 0.8121], ["Nb", 0.1271, 0.2934, 0.4963], ["O", 0.401, 0.3272, 0.3228], ["O", 0.3172, 0.3525, 0.5013], ["Nb", 0.3039, 0.2688, 0.8564], ["Nb", 0.7133, 0.9284, 0.6862], ["Nb", 0.4993, 0.5094, 0.346], ["O", 0.1039, 0.1237, 0.541], ["Nb", 0.696, 0.6073, 0.4537], ["Nb", 0.1616, 0.4582, 0.368], ["O", 0.5233, 0.9412, 0.8166], ["O", 0.3616, 0.1199, 0.8431], ["O", 0.6942, 0.3483, 0.6433], ["O", 0.5076, 0.455, 0.4194], ["O", 0.8364, 0.8508, 0.4515], ["O", 0.4179, 0.6088, 0.7155], ["O", 0.1248, 0.1186, 0.2654], ["O", 0.5568, 0.0042, 0.5006], ["Nb", 0.7006, 0.9263, 0.8298], ["Nb", 0.6094, 0.7123, 0.5717], ["O", 0.5243, 0.0595, 0.6096], ["Nb", 0.6074, 0.3658, 0.5809], ["O", 0.8547, 0.6405, 0.4917], ["O", 0.4307, 0.2184, 0.547], ["O", 0.3051, 0.0722, 0.478], ["Nb", 0.8118, 0.4984, 0.6867], ["Hf", 0.4205, 0.7805, 0.759], ["O", 0.6858, 0.6785, 0.3817], ["O", 0.9013, 0.1503, 0.2702], ["Nb", 0.4381, 0.0138, 0.4525], ["O", 0.7415, 0.9718, 0.3633], ["O", 0.3098, 0.611, 0.8073], ["O", 0.1824, 0.6605, 0.3478], ["O", 0.1916, 0.6383, 0.7295], ["O", 0.5344, 0.2008, 0.4337], ["O", 0.7579, 0.4907, 0.4044], ["O", 0.749, 0.1113, 0.73], ["Nb", 0.8252, 0.2471, 0.7774], ["O", 0.4609, 0.161, 0.7322], ["Nb", 0.0516, 0.6999, 0.4939], ["Nb", 0.2155, 0.8315, 0.3737], ["O", 0.8836, 0.9538, 0.7185], ["Hf", 0.3296, 0.1829, 0.6855], ["Nb", 0.0059, 0.9595, 0.7728], ["O", 0.5004, 0.878, 0.6867], ["H", 0.0406, 0.132, 0.2655], ["H", 0.8285, 0.0767, 0.2912], ["H", 0.0926, 0.0264, 0.2512], ["H", 0.9258, 0.234, 0.29], ["H", 0.6482, 0.7685, 0.911], ["H", 0.3465, 0.5809, 0.8354], ["H", 0.5752, 0.3984, 0.8659], ["H", 0.0372, 0.0744, 0.8622]]}, "structure_after_r2scan": {"lattice_angstrom": [[11.0, 0.0, 0.0], [-5.5, 9.526, 0.0], [0.0, 0.0, 25.684]], "sites_fractional": [["Mo", 0.1893, 0.7079, 0.0622], ["S", 0.8556, 0.3746, 0.0018], ["S", 0.8551, 0.3746, 0.1235], ["Mo", 0.3553, 0.041, 0.0626], ["S", 0.0222, 0.7078, 0.0015], ["S", 0.0235, 0.7081, 0.1228], ["Mo", 0.1887, 0.2082, 0.0629], ["S", 0.855, 0.8746, 0.0017], ["S", 0.8562, 0.8767, 0.1229], ["Mo", 0.3555, 0.5408, 0.0635], ["S", 0.0222, 0.2084, 0.002], ["S", 0.0217, 0.2078, 0.1236], ["Mo", 0.5225, 0.875, 0.0628], ["S", 0.1895, 0.5404, 0.002], ["S", 0.1883, 0.5415, 0.1237], ["Mo", 0.5219, 0.3743, 0.0627], ["S", 0.189, 0.0418, 0.0019], ["S", 0.1883, 0.0406, 0.1235], ["Mo", 0.6893, 0.7078, 0.0631], ["S", 0.3562, 0.3756, 0.0028], ["S", 0.3554, 0.3739, 0.1241], ["Mo", 0.8553, 0.042, 0.0624], ["S", 0.5218, 0.7069, 0.0029], ["S", 0.523, 0.7085, 0.124], ["Mo", 0.6886, 0.2079, 0.0625], ["S", 0.3562, 0.8749, 0.0016], ["S", 0.3552, 0.8743, 0.1233], ["Mo", 0.8556, 0.5414, 0.0626], ["S", 0.5217, 0.2079, 0.0017], ["S", 0.5219, 0.2074, 0.1234], ["Mo", 0.0222, 0.8745, 0.0624], ["S", 0.6886, 0.5411, 0.0018], ["S", 0.6879, 0.5397, 0.1231], ["Mo", 0.022, 0.3745, 0.0628], ["S", 0.6884, 0.0414, 0.0016], ["S", 0.6891, 0.0418, 0.1235], ["Nb", 0.4683, 0.0794, 0.7948], ["Nb", 0.9231, 0.9608, 0.5121], ["O", 0.2779, 0.2058, 0.4104], ["Nb", 0.498, 0.5159, 0.6707], ["O", 0.1379, 0.2897, 0.3372], ["Nb", 0.8255, 0.888, 0.3761], ["O", 0.0361, 0.7981, 0.7784], ["O", 0.83, 0.4075, 0.744], ["O", 0.5356, 0.8288, 0.5757], ["Nb", 0.387, 0.8603, 0.6207], ["O", 0.2046, 0.249, 0.9098], ["O", 0.8476, 0.8837, 0.8217], ["O", 0.9917, 0.1216, 0.4598], ["O", 0.4907, 0.3867, 0.8801], ["O", 0.1603, 0.4099, 0.4369], ["O", 0.4211, 0.9257, 0.3879], ["O", 0.0767, 0.3602, 0.5513], ["O", 0.3141, 0.8851, 0.7651], ["Nb", 0.1086, 0.4816, 0.6113], ["O", 0.6052, 0.4179, 0.4992], ["O", 0.9653, 0.6831, 0.6869], ["O", 0.0212, 0.7559, 0.3889], ["O", 0.016, 0.5541, 0.442], ["O", 0.9629, 0.3957, 0.3533], ["O", 0.0221, 0.0225, 0.37], ["O", 0.0559, 0.8766, 0.5193], ["O", 0.0187, 0.329, 0.7705], ["O", 0.4436, 0.5487, 0.6035], ["O", 0.6589, 0.5251, 0.702], ["O", 0.601, 0.5596, 0.2826], ["O", 0.7191, 0.264, 0.5515], ["O", 0.2588, 0.878, 0.6667], ["Nb", 0.1408, 0.766, 0.7221], ["O", 0.7533, 0.0357, 0.631], ["O", 0.8271, 0.0647, 0.5337], ["O", 0.8363, 0.8452, 0.3026], ["O", 0.8124, 0.1127, 0.8368], ["O", 0.6075, 0.8027, 0.8859], ["O", 0.9533, 0.4753, 0.6384], ["O", 0.6276, 0.8208, 0.7618], ["O", 0.2329, 0.8164, 0.4518], ["O", 0.359, 0.5495, 0.3462], ["O", 0.1454, 0.4, 0.666], ["O", 0.8981, 0.5953, 0.3049], ["Hf", 0.2222, 0.438, 0.745], ["O", 0.2259, 0.068, 0.6217], ["O", 0.2724, 0.6607, 0.615], ["O", 0.5857, 0.649, 0.4997], ["O", 0.278, 0.357, 0.8035], ["O", 0.0718, 0.6077, 0.5477], ["O", 0.3346, 0.3507, 0.7068], ["O", 0.8036, 0.8311, 0.5624], ["Nb", 0.6801, 0.0827, 0.5621], ["Nb", 0.4306, 0.276, 0.4669], ["Nb", 0.9265, 0.5434, 0.3742], ["O", 0.0979, 0.0817, 0.8292], ["O", 0.677, 0.5463, 0.5892], ["Nb", 0.2341, 0.0305, 0.5529], ["Nb", 0.2044, 0.1423, 0.3463], ["O", 0.4638, 0.3319, 0.634], ["O", 0.2867, 0.8925, 0.5608], ["O", 0.8523, 0.7104, 0.2086], ["O", 0.1651, 0.0584, 0.732], ["O", 0.6503, 0.7395, 0.6536], ["O", 0.2377, 0.9848, 0.337], ["Nb", 0.8, 0.6757, 0.2725], ["O", 0.6514, 0.2204, 0.8113], ["Nb", 0.1231, 0.2804, 0.4961], ["O", 0.3907, 0.3139, 0.3219], ["O", 0.3129, 0.3407, 0.5007], ["Nb", 0.3036, 0.2576, 0.8565], ["Nb", 0.7103, 0.9164, 0.6858], ["Nb", 0.4924, 0.4957, 0.3443], ["O", 0.1033, 0.1139, 0.5418], ["Nb", 0.6932, 0.5985, 0.453], ["Nb", 0.154, 0.4446, 0.3673], ["O", 0.5246, 0.9359, 0.8131], ["O", 0.3591, 0.1096, 0.8399], ["O", 0.6912, 0.3375, 0.6425], ["O", 0.5044, 0.4421, 0.4175], ["O", 0.828, 0.8377, 0.4531], ["O", 0.4155, 0.5997, 0.7142], ["O", 0.12, 0.1076, 0.2652], ["O", 0.5606, 0.9969, 0.5003], ["Nb", 0.6989, 0.918, 0.8288], ["Nb", 0.603, 0.7027, 0.5705], ["O", 0.524, 0.0507, 0.6081], ["Nb", 0.6057, 0.3575, 0.5798], ["O", 0.8523, 0.6315, 0.49], ["O", 0.4283, 0.2075, 0.5457], ["O", 0.301, 0.0621, 0.476], ["Nb", 0.8116, 0.4879, 0.6853], ["Hf", 0.42, 0.7729, 0.7571], ["O", 0.6781, 0.672, 0.3825], ["O", 0.8962, 0.1359, 0.2678], ["Nb", 0.4362, 0.0022, 0.4535], ["O", 0.7356, 0.9771, 0.3719], ["O", 0.3082, 0.6049, 0.8061], ["O", 0.1776, 0.6487, 0.3499], ["O", 0.1893, 0.6297, 0.7277], ["O", 0.5331, 0.1909, 0.4343], ["O", 0.7575, 0.4872, 0.403], ["O", 0.7494, 0.099, 0.7315], ["Nb", 0.8252, 0.2375, 0.7781], ["O", 0.4649, 0.1529, 0.7292], ["Nb", 0.0505, 0.6912, 0.4934], ["Nb", 0.2142, 0.8228, 0.374], ["O", 0.8819, 0.9419, 0.7166], ["Hf", 0.3301, 0.1742, 0.6851], ["Nb", 0.0029, 0.9459, 0.7712], ["O", 0.499, 0.8689, 0.685], ["H", 0.032, 0.1151, 0.2636], ["H", 0.8198, 0.0567, 0.2854], ["H", 0.1078, 0.0328, 0.2423], ["H", 0.9183, 0.2142, 0.2905], ["H", 0.6346, 0.7738, 0.9173], ["H", 0.3407, 0.5762, 0.8359], ["H", 0.5785, 0.4026, 0.8659], ["H", 0.0342, 0.0711, 0.857]]}, "definitions": "The barrier for holes is the channel's valence edge less the insulator's, and that for electrons is the insulator's conduction edge less the channel's. By our own rule, the glass's valence edge passes over one filled level for every 20 anions, which in oxides usually puts it 0.2 to 0.7 eV under the highest, and with nitrogen can put it further. Its conduction edge passes over up to as many empty levels that are spread over fewer than ten atoms.", "run_times": ["r²SCAN and HSE06 on the channel in our DFT code, 2 runs (3 to 12 atoms): 8 to 30 s each on 16 vCPUs (AMD EPYC, Intel Xeon).", "melt, quench and vibrations of the glass with PET-MAD, 6 runs (100 atoms): 1,700 to 2,120 s each on 4 vCPUs (AMD EPYC).", "r²SCAN relaxation of the glass in our DFT code, 6 runs (100 atoms): 446 to 1,122 s each on 16 vCPUs (AMD EPYC, Intel Xeon).", "levels of the glass in our DFT code, once with HSE06 and twice with dielectric-dependent PBE0, 6 runs (100 atoms): 338 to 763 s each on 16 vCPUs (AMD EPYC, Intel Xeon).", "melt and quench of the film with PET-MAD, 16 runs (119 atoms): 1,902 to 2,332 s each on 4 vCPUs (AMD EPYC).", "relaxation of the sheet on the film with PET-MAD and D3, 16 runs (155 atoms): 272 to 881 s each on 4 vCPUs (AMD EPYC, Intel Xeon).", "r²SCAN+rVV10 relaxation of the stack in our DFT code, 16 runs (155 atoms): 71 to 237 s each on 16 vCPUs (AMD EPYC, Intel Xeon)."]}